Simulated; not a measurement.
{"material": "amorphous SiO₂/largely crystalline HfO₂ with an oxide layer of 50% Al and 50% Ta", "family": "dipole layers between amorphous silica and largely crystalline hafnia", "design": {"dopant": "Ta", "codopant": "Al", "share": 50}, "added_cations_1e14_per_cm2": {"Al": 3.63, "Ta": 3.63}, "method": "Learned potentials made this structure. NEP89 quenched the two films, and PET-MAD relaxed them, and then, with every mass set to 25 u, melted the middle of the stack at 5000 K, held it at 3200 K for 4.5 ps, cooled it to 1400 K in 9 ps and then to 100 K, and relaxed it. r²SCAN at 500 eV (PAW, Γ point, dipole correction) then relaxed it for up to 12 steps, towards 0.12 eV/Å. Atoms tagged 0 stayed where the potentials put them, and those tagged 2 moved as one body. The undoped stacks' and crystalline oxides' values were calculated beforehand in the DFT code, with the same PAW files. A threshold shift is the vacuum step of a blank, which is the same stack with a layer of HfO₂, less this stack's.", "check_against_measurements": "This method missed its check: for six elements, differences between mean shifts were 0.32 V off, where 0.25 was allowed and predicting no change gives 0.44. That supports a large change's direction, and not its size. The other quantities are unchecked. Measured with Al alone, in other stacks: +40 mV for each 10¹⁴/cm² (Suarez-Segovia et al., IEEE Electron Device Letters), and +0.12 V for 0.56 nm of its oxide (Zheng et al., IEEE Transactions on Electron Devices, 2022).", "limits": "There is no silicon channel, gate metal or fixed charge, and the layer was put at the interface by hand. The potentials have no explicit long-range electrostatics. PET-MAD's energies favour large dipoles more than r²SCAN's do, so it probably exaggerates differences between layers. The slab's free faces can set its gap. The melt's height is fixed by an assumed volume for each oxide, which the added thickness mostly repeats.", "note": "This is one small glass. Its step scatters from glass to glass by 0.6 to 1.2 V, depending on the layer, so only the mean of many is a prediction. A state's shares are as the DFT code divides it among the atoms, and another division would give other shares.", "zero_of_the_shifts": "The blank only adds HfO₂ to HfO₂, which should shift nothing, yet its vacuum step lies 0.26 ± 0.05 V from that of the stack with no layer, for an unknown cause. So the zero of these shifts is unsure by about that much, and those from the blank were mostly more negative than the measured ones.", "threshold_shift_of_all_cells_V": {"mean": 0.101, "standard_error": 0.066, "cells": 125, "mean_from_the_stack_with_no_layer": 0.368}, "r2SCAN": {"vacuum_step_hafnia_less_silica_eV": -1.165, "slab_gap_eV": 3.302, "highest_filled_state_shares": {"O": 0.94, "Si": 0.0, "Hf": 0.05, "Al": 0.0, "Ta": 0.01}, "lowest_empty_state_shares": {"O": 0.42, "Si": 0.0, "Hf": 0.55, "Al": 0.0, "Ta": 0.02}, "threshold_shift_V": 0.711, "largest_force_left_eV_per_angstrom": 0.096, "dopants": {"Al": {"effective_coordination_number": 4.04, "oxygen_bond_angstrom": 1.802, "share_of_its_oxygens_on_Si": 0.59, "share_of_its_oxygens_on_Hf": 0.53}, "Ta": {"effective_coordination_number": 4.62, "oxygen_bond_angstrom": 1.901, "share_of_its_oxygens_on_Si": 0.33, "share_of_its_oxygens_on_Hf": 0.67}}, "Si_O_Si_bridges": 38, "oxygens_on_one_Si": 20, "O_O_bonds": 0}, "structure_from_the_learned_potentials": {"cell_angstrom": [10.5, 10.5, 29.0], "elements": "O O Si Si Si O O O Si O O Si O O Si O Si O Si Si O O O O O Si O Si O O O O Si O Si Si O O Si O O O O Si O O O O O O Si O O Si O O O O O O Si O Si O Si Si O O O Si Si O O O O O O O Hf O O Hf O Hf O Hf Hf O Hf O Hf Hf O O Hf O O O Hf O O O O O O Hf O O Hf O O Hf O O Hf O Hf O Hf O Hf Hf Hf O Hf O Hf O O O Hf O O O O O O O O O Hf O O Hf Al O O O Ta O Al Ta O O O O O O O Al O O Ta Al O Ta O O", "tags": "111000111001100110111010000111100000001000100111101011110011111010111000221111211121221112211211222122211221112111112111122122111212121122111112111111111111111111111111", "positions_angstrom": [[7.643, 7.217, 14.82], [9.63, 1.214, 10.112], [9.838, 5.844, 10.027], [5.177, 0.056, 6.8], [10.236, 8.836, 7.186], [8.065, 0.122, 8.499], [0.218, 3.59, 15.95], [1.742, 9.951, 10.301], [6.713, 6.91, 13.554], [1.141, 4.42, 7.58], [4.697, 5.555, 5.62], [9.089, 2.022, 13.485], [6.268, 1.011, 10.701], [2.021, 5.082, 5.215], [1.091, 3.98, 6.014], [5.271, 7.658, 13.897], [2.35, 9.082, 11.58], [6.965, 6.523, 6.763], [9.2, 10.228, 9.592], [5.937, 3.781, 9.316], [0.725, 6.131, 9.203], [5.476, 10.496, 8.363], [8.505, 6.512, 9.252], [4.266, 1.364, 6.401], [8.49, 2.088, 6.771], [3.159, 6.142, 5.745], [2.283, 10.496, 5.43], [5.175, 1.056, 9.528], [1.588, 5.002, 11.784], [9.782, 4.215, 10.458], [5.615, 4.273, 10.812], [9.384, 10.019, 6.39], [2.674, 8.983, 5.943], [4.204, 9.258, 6.521], [2.622, 1.268, 6.414], [8.585, 3.684, 6.427], [8.774, 4.814, 7.607], [2.877, 6.382, 7.333], [2.254, 0.837, 9.613], [6.706, 0.15, 6.194], [2.934, 7.616, 5.062], [1.292, 8.655, 6.775], [8.053, 1.974, 12.182], [8.154, 0.487, 6.921], [1.854, 2.555, 5.835], [8.704, 9.31, 10.834], [3.057, 5.328, 9.698], [3.857, 9.298, 12.034], [5.015, 2.514, 8.908], [9.471, 7.399, 6.993], [0.868, 5.023, 16.325], [7.084, 4.106, 5.836], [9.492, 8.582, 13.224], [6.516, 1.241, 12.269], [6.572, 5.266, 13.462], [3.977, 5.732, 12.277], [10.009, 3.853, 5.58], [5.543, 4.683, 7.983], [2.149, 5.435, 15.432], [9.774, 6.803, 11.352], [8.84, 8.042, 11.837], [2.235, 7.491, 11.213], [0.058, 9.664, 13.738], [2.164, 1.002, 7.973], [2.798, 5.977, 11.213], [2.068, 5.464, 8.396], [1.592, 2.195, 10.285], [3.748, 0.798, 10.183], [2.577, 2.553, 12.927], [8.352, 6.4, 7.626], [6.032, 5.204, 6.51], [10.206, 9.215, 8.767], [9.386, 3.326, 22.294], [1.88, 10.187, 21.675], [6.052, 8.676, 17.919], [5.25, 2.352, 16.064], [9.114, 0.469, 16.973], [0.498, 9.367, 15.28], [3.323, 8.587, 22.124], [7.462, 5.093, 16.308], [7.75, 4.315, 20.458], [6.471, 3.721, 15.233], [9.965, 8.671, 23.938], [5.966, 3.767, 21.174], [1.911, 1.592, 23.6], [3.092, 1.551, 21.937], [3.978, 9.023, 17.852], [4.922, 5.633, 21.072], [3.879, 2.002, 14.482], [4.14, 3.369, 22.09], [8.697, 1.408, 22.089], [7.792, 9.802, 18.25], [10.334, 5.189, 20.41], [6.821, 4.743, 22.834], [5.967, 10.444, 20.956], [3.907, 7.187, 18.894], [9.777, 7.021, 22.053], [7.223, 7.734, 23.865], [5.948, 6.607, 22.913], [4.254, 0.719, 17.798], [9.891, 10.162, 21.799], [1.516, 3.543, 21.8], [1.992, 8.639, 23.754], [6.666, 1.899, 21.458], [4.582, 4.166, 14.305], [0.637, 6.913, 23.514], [1.734, 6.803, 21.815], [3.178, 3.361, 18.036], [5.862, 7.584, 19.799], [2.55, 5.105, 20.017], [1.903, 5.018, 23.823], [9.403, 2.422, 16.876], [8.266, 2.622, 14.759], [4.712, 5.301, 16.673], [0.572, 3.366, 19.772], [6.117, 5.882, 18.814], [8.73, 5.231, 22.055], [0.68, 7.671, 17.73], [4.195, 5.104, 18.61], [9.387, 3.551, 18.53], [1.126, 6.566, 19.583], [3.034, 5.164, 22.114], [0.523, 3.375, 23.494], [8.636, 6.271, 18.22], [8.393, 8.53, 22.46], [9.907, 1.41, 23.782], [0.814, 10.446, 19.983], [6.62, 0.793, 18.936], [10.071, 1.708, 20.508], [7.39, 10.324, 22.458], [7.596, 4.536, 18.458], [9.927, 5.201, 23.835], [7.371, 9.099, 20.144], [5.407, 8.379, 21.676], [7.375, 6.87, 21.4], [4.457, 9.486, 19.866], [3.953, 6.754, 23.175], [4.318, 0.011, 22.362], [9.818, 0.627, 13.792], [1.565, 8.495, 20.037], [3.897, 6.24, 15.196], [2.304, 1.584, 20.033], [2.395, 1.792, 15.822], [0.699, 10.26, 23.388], [5.73, 1.961, 17.845], [10.221, 6.085, 15.751], [6.439, 10.345, 13.026], [10.236, 3.007, 12.92], [8.612, 6.69, 16.377], [5.642, 2.436, 13.017], [5.204, 4.432, 12.515], [0.148, 9.288, 17.142], [8.743, 8.561, 16.813], [1.354, 9.576, 12.793], [0.669, 1.939, 18.111], [7.315, 2.811, 17.223], [9.764, 9.654, 18.958], [3.641, 7.93, 16.224], [7.349, 7.5, 12.198], [8.769, 2.74, 10.296], [7.458, 3.235, 9.335], [1.83, 10.135, 17.911], [2.552, 1.69, 17.645], [4.939, 9.435, 13.379], [4.204, 0.125, 14.429], [1.264, 3.192, 11.85], [1.12, 5.138, 17.941], [5.545, 3.406, 19.089]]}, "structure_after_r2SCAN": {"cell_angstrom": [10.5, 10.5, 29.0], "elements": "O O Si Si Si O O O Si O O Si O O Si O Si O Si Si O O O O O Si O Si O O O O Si O Si Si O O Si O O O O Si O O O O O O Si O O Si O O O O O O Si O Si O Si Si O O O Si Si O O O O O O O Hf O O Hf O Hf O Hf Hf O Hf O Hf Hf O O Hf O O O Hf O O O O O O Hf O O Hf O O Hf O O Hf O Hf O Hf O Hf Hf Hf O Hf O Hf O O O Hf O O O O O O O O O Hf O O Hf Al O O O Ta O Al Ta O O O O O O O Al O O Ta Al O Ta O O", "tags": "111000111001100110111010000111100000001000100111101011110011111010111000221111211121221112211211222122211221112111112111122122111212121122111112111111111111111111111111", "positions_angstrom": [[7.629, 7.328, 14.679], [9.715, 1.276, 9.982], [9.872, 5.894, 9.992], [5.177, 0.056, 6.8], [10.236, 8.836, 7.186], [8.065, 0.122, 8.499], [0.243, 3.627, 15.714], [1.776, 10.091, 10.248], [6.732, 7.001, 13.407], [1.141, 4.42, 7.58], [4.697, 5.555, 5.62], [9.232, 2.018, 13.336], [6.282, 1.051, 10.692], [2.021, 5.082, 5.215], [1.091, 3.98, 6.014], [5.298, 7.751, 13.721], [2.456, 9.162, 11.428], [6.965, 6.523, 6.763], [9.246, 10.281, 9.557], [5.967, 3.778, 9.286], [0.742, 6.179, 9.154], [5.476, 10.496, 8.363], [8.509, 6.516, 9.247], [4.266, 1.364, 6.401], [8.49, 2.088, 6.771], [3.159, 6.142, 5.745], [2.283, 10.496, 5.43], [5.202, 1.075, 9.511], [1.595, 5.208, 11.794], [9.87, 4.268, 10.437], [5.492, 4.232, 10.75], [9.384, 10.019, 6.39], [2.674, 8.983, 5.943], [4.204, 9.258, 6.521], [2.622, 1.268, 6.414], [8.585, 3.684, 6.427], [8.774, 4.814, 7.607], [2.877, 6.382, 7.333], [2.274, 0.984, 9.594], [6.706, 0.15, 6.194], [2.934, 7.616, 5.062], [1.292, 8.655, 6.775], [8.19, 1.971, 12.038], [8.154, 0.487, 6.921], [1.854, 2.555, 5.835], [8.777, 9.42, 10.841], [3.049, 5.291, 9.69], [3.986, 9.36, 11.811], [5.174, 2.477, 8.765], [9.471, 7.399, 6.993], [0.894, 5.056, 16.09], [7.084, 4.106, 5.836], [9.578, 8.597, 13.165], [6.648, 1.257, 12.236], [6.592, 5.362, 13.298], [3.998, 5.913, 12.208], [10.009, 3.853, 5.58], [5.543, 4.683, 7.983], [2.175, 5.476, 15.2], [9.836, 6.865, 11.299], [8.906, 8.105, 11.775], [2.312, 7.605, 10.969], [0.186, 9.665, 13.601], [2.164, 1.002, 7.973], [2.815, 6.093, 11.135], [2.068, 5.464, 8.396], [1.598, 2.373, 10.16], [3.76, 1.01, 10.184], [2.67, 2.7, 12.716], [8.352, 6.4, 7.626], [6.032, 5.204, 6.51], [10.206, 9.215, 8.767], [9.425, 3.393, 22.034], [1.92, 10.253, 21.415], [6.077, 8.735, 17.663], [5.25, 2.43, 15.87], [9.182, 0.491, 16.753], [0.627, 9.401, 15.129], [3.362, 8.654, 21.864], [7.546, 5.081, 16.031], [7.781, 4.385, 20.202], [6.547, 3.668, 14.971], [10.004, 8.737, 23.678], [6.013, 3.829, 20.94], [1.95, 1.658, 23.34], [3.131, 1.617, 21.677], [3.99, 9.071, 17.628], [4.968, 5.696, 20.813], [3.891, 2.079, 14.3], [4.179, 3.435, 21.83], [8.737, 1.474, 21.829], [7.827, 9.843, 17.999], [10.372, 5.255, 20.169], [6.861, 4.81, 22.574], [6.008, 10.502, 20.702], [3.96, 7.243, 18.646], [9.816, 7.087, 21.793], [7.263, 7.8, 23.605], [5.987, 6.674, 22.653], [4.291, 0.761, 17.555], [9.93, 10.228, 21.539], [1.555, 3.609, 21.54], [2.031, 8.705, 23.494], [6.692, 1.959, 21.188], [4.602, 4.201, 14.103], [0.677, 6.98, 23.254], [1.774, 6.869, 21.555], [3.225, 3.417, 17.797], [5.904, 7.628, 19.541], [2.59, 5.17, 19.76], [1.943, 5.084, 23.563], [9.455, 2.444, 16.663], [8.378, 2.57, 14.594], [4.705, 5.417, 16.439], [0.617, 3.463, 19.504], [6.16, 5.927, 18.555], [8.77, 5.297, 21.795], [0.735, 7.686, 17.534], [4.236, 5.161, 18.354], [9.409, 3.592, 18.295], [1.17, 6.632, 19.353], [3.074, 5.23, 21.854], [0.562, 3.442, 23.234], [8.666, 6.288, 17.991], [8.433, 8.596, 22.2], [9.946, 1.477, 23.522], [0.85, 10.514, 19.737], [6.658, 0.838, 18.686], [10.138, 1.78, 20.273], [7.43, 10.39, 22.198], [7.614, 4.555, 18.203], [9.966, 5.268, 23.575], [7.416, 9.146, 19.885], [5.447, 8.445, 21.416], [7.414, 6.94, 21.148], [4.495, 9.548, 19.623], [3.992, 6.82, 22.915], [4.358, 0.078, 22.102], [9.992, 0.642, 13.589], [1.652, 8.56, 19.794], [3.898, 6.33, 14.955], [2.376, 1.644, 19.764], [2.405, 1.826, 15.608], [0.738, 10.327, 23.128], [5.759, 2.003, 17.613], [10.259, 6.126, 15.508], [6.582, 10.344, 12.961], [10.335, 3.06, 12.812], [8.65, 6.703, 16.16], [5.881, 2.454, 13.067], [5.189, 4.595, 12.408], [0.191, 9.305, 16.957], [8.811, 8.58, 16.62], [1.497, 9.527, 12.699], [0.708, 1.995, 17.881], [7.348, 2.818, 16.971], [9.796, 9.689, 18.753], [3.622, 8.009, 15.983], [7.402, 7.571, 12.062], [8.854, 2.781, 10.268], [7.511, 3.343, 9.408], [1.852, 10.196, 17.703], [2.596, 1.743, 17.438], [5.016, 9.507, 13.202], [4.228, 0.21, 14.179], [1.311, 3.383, 11.721], [1.139, 5.152, 17.71], [5.589, 3.457, 18.838]]}, "run_times": ["melt and quench of 2 cells with the learned potential PET-MAD, 64 runs (168 atoms): 2,241 to 5,120 s each on 4 vCPUs (AMD EPYC, Intel Xeon).", "r²SCAN relaxation, 128 runs (168 atoms): 85 to 1,260 s each on 16 vCPUs (AMD EPYC, Intel Xeon).", "HSE06 single point, 3 runs (168 atoms): 426 to 1,190 s each on 16 vCPUs (AMD EPYC, Intel Xeon)."]}